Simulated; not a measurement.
{"formula": "CrTe2", "space_group": "Cmce", "property": "magnetic ground state among collinear orders", "method": {"name": "r²SCAN+rVV10", "program": "dft", "known_error": "On metals of V to Ni other than oxides and halides in our tests, it told rightly whether a magnet has a net moment or is an antiferromagnet in 82 of 96, made strong magnets' net moments 14% too large on average, and gave moments to 13 of 22 that have no magnetic order. Its competing phases and elements may have used any of our builds. Put on one zero, their energies agreed within 0.13 meV per atom in nine of ten, but about one magnetic run in fifty ended in another state."}, "notes": ["The moments are spins alone, and a site's is that within a sphere whose radius is about 0.4 of its atom's shortest bond.", "The values with spin–orbit coupling rest on a further run, with no atom moved and the spins started along c. All the others leave it out.", "The polarisation is averaged over about 0.1 eV.", "Moments that are too large can reverse the polarisation's sign, as they do in iron.", "In our tests, without rVV10, r²SCAN made most magnetic metals' net moments too large, a few by over half. A weak moment can be several times too large, and even a large one may not be real.", "r²SCAN's large moments on Cr made several metals' volumes over 5% too large in our tests."], "caution": "Some of these results are doubtful; see the notes after them.", "values": {"magnetic_order": "ferromagnetic", "kind_of_order_is_decided_in_this_method": false, "net_moment_μB_per_formula_unit": 2.55, "magnetisation_T": 0.37, "site_moments_μB": {"Cr": 2.96, "Te": -0.19}, "spin_polarisation_at_fermi_level_percent": 30, "with_spin_orbit": {"sizes_of_spin_moments_μB": {"Cr": 2.97, "Te": 0.2}, "net_spin_moment_μB_per_formula_unit": 2.54}, "without_it_on_the_same_k_points": {"sizes_of_spin_moments_μB": {"Cr": 2.95, "Te": 0.22}, "net_spin_moment_μB_per_formula_unit": 2.44}, "list_of_orders": [{"order": "parallel spins", "energy_meV_per_magnetic_atom": 0}, {"order": "spins opposed in none of the Cr–Cr pairs at 3.81 Å, 1/3 at 6.59 Å and half at 7.11 Å", "energy_meV_per_magnetic_atom": 1.9}, {"order": "spins opposed in none of the Cr–Cr pairs at 3.81 Å, 2/3 at 6.59 Å and all at 7.11 Å", "energy_meV_per_magnetic_atom": 9.7}, {"order": "spins opposed in 1/4 of the Cr–Cr pairs at 3.81 Å, 1/3 at 6.59 Å and 1/4 at 7.11 Å", "energy_meV_per_magnetic_atom": 56}, {"order": "spins opposed in all of the Cr–Cr pairs at 3.81 Å, 2/3 at 6.59 Å and none at 7.11 Å", "energy_meV_per_magnetic_atom": 78}]}, "measured": ["Measured on CrTe2 (P-3m1): saturation moment per atom 0.5667 μB.", "Measured on CrTe2 (P-3m1): saturation moment per atom 0.7 μB (magnetisation)."], "structure": {"cell": {"a": 3.831, "b": 6.601, "c": 12.615}, "sites": [["Cr", "4a", 0, 0, 0], ["Te", "8f", 0, 0.1663, 0.3769]], "relaxed_in": "r²SCAN+rVV10", "starting_structure": "a calculated one from the Alexandria database"}, "ground_state": {"method": "r²SCAN+rVV10", "program": "dft", "energy_above_hull_meV_per_atom": 33}, "notes_on_the_results": {"notes": ["By their coarse meshes of k-points, the list's energies can be several meV off.", "Another structure of this formula, one from the Materials Project in space group P-3m1, lies 15 meV per atom below the crystal.", "The magnetic order is undecided, since the lowest states are too close to rank with confidence. One of them has opposed spins and no net moment, and the values are for another.", "This is the lowest state found from 11 collinear starts. The list's distances and energies, per Cr, are from rougher runs with fewer k-points, on the structure relaxed from parallel spins. With the two compared states relaxed and with the full k-points, the best other state lies 2.1 meV per Cr higher. The list leaves out further states, from +77 up."]}}